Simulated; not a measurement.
{"formula": "BaIn2(P2O7)2", "space_group": "C2/c", "property": "electric field gradients and quadrupole couplings", "method": {"name": "r²SCAN", "program": "dft", "known_error": "In our tests on 74 crystals, 83 quadrupole couplings of various elements lay typically 10% from the measured ones, and within 25% four times in five, though small ones can be far off."}, "notes": ["The gradients are for atoms at rest. Vzz is the tensor's principal value of largest size. A coupling is the size of eQVzz/h, for the isotope's tabulated quadrupole moment Q (Stone, IAEA, INDC(NDS)-0833, 2021). A site's number counts its element's sites in the structure's order.", "Spin–orbit coupling is left out, which can move the gradients at and beside In. In our tests it moved some heavy elements' by next to nothing, and Bi's in Bi₂Se₃ by over half.", "The remaining notes are on the crystal's structure and ground state.", "The gap in r²SCAN is typically 20 to 30% too narrow, by our tests."], "caution": "Some of these results are doubtful; see the notes after them.", "structure": {"cell": {"a": 10.946, "b": 10.685, "c": 9.914, "beta": 103.54}, "sites": [["Ba", "4c", 0.25, 0.25, 0], ["In", "4a", 0, 0, 0], ["In", "4e", 0, 0.4462, 0.25], ["P", "8f", 0.0559, 0.309, 0.5605], ["P", "8f", 0.2245, 0.0449, 0.3002], ["O", "8f", 0.0158, 0.1785, 0.5941], ["O", "8f", 0.0373, 0.402, 0.9017], ["O", "8f", 0.0683, 0.3198, 0.4129], ["O", "8f", 0.1347, 0.0863, 0.1666], ["O", "8f", 0.1637, 0.0143, 0.418], ["O", "8f", 0.187, 0.4386, 0.2143], ["O", "8f", 0.1905, 0.3301, 0.6639]], "relaxed_in": "r²SCAN", "starting_structure": "a calculated one from the Materials Project"}, "values": {"sites": {"Ba": {"Vzz_1e21_V_per_m2": 9.67, "asymmetry": 0.09, "isotope": "137Ba", "quadrupole_coupling_size_MHz": 55.2, "highest_NQR_line_MHz": 27.6}, "In1": {"Vzz_1e21_V_per_m2": 4.92, "asymmetry": 0.84, "Vzz_axis": "at 89° to its shortest bond (to O)", "isotope": "115In", "quadrupole_coupling_size_MHz": 91.8, "highest_NQR_line_MHz": 14.4}, "In2": {"Vzz_1e21_V_per_m2": -3.56, "asymmetry": 0.46, "Vzz_axis": "at 43° to its shortest bond (to O)", "isotope": "115In", "quadrupole_coupling_size_MHz": 66.5, "highest_NQR_line_MHz": 10.9}, "P1": {"Vzz_1e21_V_per_m2": 4.51, "asymmetry": 0.3}, "P2": {"Vzz_1e21_V_per_m2": 5.75, "asymmetry": 0.05}, "O1": {"Vzz_1e21_V_per_m2": 9.52, "asymmetry": 0.06, "isotope": "17O", "quadrupole_coupling_size_MHz": 5.89, "highest_NQR_line_MHz": 1.77}, "O2": {"Vzz_1e21_V_per_m2": 9.3, "asymmetry": 0.63, "isotope": "17O", "quadrupole_coupling_size_MHz": 5.75, "highest_NQR_line_MHz": 1.62}, "O3": {"Vzz_1e21_V_per_m2": 9.77, "asymmetry": 0.21, "isotope": "17O", "quadrupole_coupling_size_MHz": 6.05, "highest_NQR_line_MHz": 1.8}, "O4": {"Vzz_1e21_V_per_m2": 9.61, "asymmetry": 0.41, "isotope": "17O", "quadrupole_coupling_size_MHz": 5.95, "highest_NQR_line_MHz": 1.73}, "O5": {"Vzz_1e21_V_per_m2": 10.0, "asymmetry": 0.06, "isotope": "17O", "quadrupole_coupling_size_MHz": 6.19, "highest_NQR_line_MHz": 1.86}, "O6": {"Vzz_1e21_V_per_m2": 9.09, "asymmetry": 0.51, "isotope": "17O", "quadrupole_coupling_size_MHz": 5.63, "highest_NQR_line_MHz": 1.61}, "O7": {"Vzz_1e21_V_per_m2": 12.8, "asymmetry": 0.47, "isotope": "17O", "quadrupole_coupling_size_MHz": 7.94, "highest_NQR_line_MHz": 2.29}}}, "ground_state": {"method": "r²SCAN", "program": "dft", "energy_above_hull_meV_per_atom": 0, "magnetic_order": "none"}, "notes_on_the_results": {"notes": ["By Löwdin's projections, In1's p orbital along the axis of Vzz holds 0.34 electrons, and the two across it 0.38 each on average; In2's p orbital along the axis of Vzz holds 0.38 electrons, and the two across it 0.36 each on average. These counts move charge from anions to cations, so they compare only between sites with like neighbours, and to about 0.03 electron. In our tests an imbalance of under 0.2 electron followed the gradient poorly.", "Where the asymmetry is near 1, Vzz's sign and axis say little."]}, "run_times": {"this_property": ["r²SCAN single point with electric field gradients (42 atoms, 75 k-points): 19 s on 16 vCPUs (AMD EPYC).", "r²SCAN single point (42 atoms, 75 k-points): 32 s on 16 vCPUs (AMD EPYC).", "Together these used 14 vCPU-minutes."]}}